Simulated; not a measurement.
{"formula": "SrCuSeF", "space_group": "P4/nmm", "property": "point defect", "of": {"defect": "La on Sr's site"}, "method": {"name": "r²SCAN supercell at one k-point, searched from several starting structures in PBEsol, corrected for its size, and set against HSE06's band edges", "program": "VASP 6.6.1, with our DFT code for the band edges and the permittivity, and pydefect 0.10.1 for the correction", "known_error": "Twenty donors' levels were 0.15 eV from measured ones on average, but the seven deeper than 0.1 eV were 0.4 off and the worst 1.4; formation energies were 0.5 eV off for Schottky and Frenkel pairs, nearly all in halides, and a like calculation of neutral oxygen vacancies was 0.8 eV off."}, "notes": ["Charges from +1 to −1 were calculated, in a supercell of 64 atoms whose images lie 11.5 Å apart. There, at one mean-value k-point, away from Γ, VASP relaxed seven defect structures with PBEsol, and then, with r²SCAN, the best at each charge that the defect held. A relaxation stops, often at its first step in the second functional, once it is predicted to gain under 4 meV more in the first or 8 meV in the second, and that gain is counted. One that runs out of steps may have up to 50 meV left. The size correction (after Kumagai and Oba) uses a static permittivity of 11.5 to 12.7 by axis.", "The remaining notes are on the crystal's structure and ground state.", "r²SCAN puts Cu's and Ag's filled d levels too high, so such a compound's gap is typically 0.6 to 1.1 eV too narrow, and can close."], "caution": "Some of these results are doubtful; see the notes after them.", "values": {"host_band_gap_eV": 2.49, "stable_charges": [1, 0], "further_charges_may_be_stable": true, "transition_levels": [{"charges": "+1/0", "above_valence_band_eV": null, "below_conduction_band_eV": null}], "formation_energy_with_fermi_level_at_valence_band_top_eV": {"+1": -0.31, "0": null}, "formation_energy_with_fermi_level_in_mid_gap_eV": 0.94, "growth_for_these_energies": {"favours_the_defect": "most", "chemical_potentials_from_elements_at_0_K_eV": {"La": -5.29, "Sr": -4.27}, "in_equilibrium_with": ["elemental Cu", "solid La₂SeF₄ (structure by analogy)", "solid SrLaCuSe₃ (structure by analogy)"]}, "unpaired_electrons": {"+1": 0, "0": 1}}, "structure": {"origin_choice": 2, "cell": {"a": 4.05, "c": 8.846}, "sites": [["Sr", "2c", 0.25, 0.25, 0.3392], ["Cu", "2a", 0.75, 0.25, 0], ["Se", "2c", 0.25, 0.25, 0.8318], ["F", "2b", 0.75, 0.25, 0.5]], "relaxed_in": "r²SCAN", "starting_structure": "a calculated one from the Materials Project"}, "ground_state": {"method": "r²SCAN", "program": "our DFT code", "energy_above_hull_meV_per_atom": 0, "magnetic_order": "none"}, "notes_on_the_results": {"notes": ["Aligned by the mean electrostatic potential, HSE06's valence-band top lies 0.64 eV below r²SCAN's, and its conduction-band bottom 0.09 eV above r²SCAN's, whose gap is 1.76 eV with the supercell's settings. Unless it is said below, a deep level stays put while those edges move, so its depth changes by that edge's shift.", "It isn't known whether the defect can turn negative.", "At a charge of +1, it has 4 F at 2.46 Å and 4 Se at 3.15 to 3.19 Å, where Sr had 4 F at 2.47 Å and 4 Se at 3.24 Å. At a charge of 0 the defect has the localised electron. 89% of its orbital is on one La. The La's 4 bonds to F, of 2.46 Å, lengthen by between 0.04 and 0.08 Å, and its 4 bonds to Se, of 3.15 to 3.19 Å, lengthen by between 0.02 and 0.10 Å.", "The following capture's numbers are only for information, and aren't settled, since the energy of one of its two charges isn't. At a charge of 0 the defect can capture a hole from the valence-band top, which frees 2.14 eV. The atoms then move, by 1.7 amu^½ Å in mass-weighted distance, and give 0.36 eV to phonons, so the emission peaks at 1.77 eV. Of that relaxation, 0.18 eV is the correction for the cell's size, mostly for the ions' polarisation beyond it. The motion and its forces are only those within the cell. By the forces that set off that motion, the phonons' mean energy is 32 meV, and so the Huang–Rhys factor is 12. That makes the band 0.25 eV wide at half its height in the cold, and 0.34 eV at 300 K. The two states' parabolas cross 2.2 eV up, which is the classical barrier to capture without light. Any error in HSE06's gap passes into these energies.", "Where La has a partly filled d or f shell, its levels are less sure, since r²SCAN misplaces such a shell. At a charge of −1 the extra electrons spread widely from each of the search's usual starting structures that settled in PBEsol, whose conduction band lies too low. So two distorted starting structures were relaxed again at a k-point where that band lies 0.41 eV higher. None gave a settled structure with those electrons localised in the gap. A DX centre isn't ruled out.", "At a charge of 0 the electron settles on La, whose empty 4f levels r²SCAN puts too low, so that charge's energy and levels aren't settled.", "These numbers aren't settled, and are only for information. With the Fermi level at the valence-band top, the formation energy came out at 1.83 eV at a charge of 0. A localised carrier's energy is from an orbital of the distorted cell without it, and moves with its band edge from r²SCAN to HSE06. Counted from the valence-band top, the runs put the level (+1/0) at 2.14 eV.", "F₂ is taken as no richer than at 1000 K and 1 bar, and all else is at 0 K. With the Fermi level less than 0.31 eV above the valence-band top its energy is below zero, so it would form until it had pushed the Fermi level back.", "Only the nearest neighbours are listed, so longer bonds may be left out. HSE06 often makes so wide a gap too narrow, by a few tenths of an eV or, in the widest, by over 2 eV, so levels may lie further from one edge or both than is given, and one just inside the true gap may be missed. The edges' error also passes into the formation energies of charged states, and of those with a shallow or localised carrier."]}, "run_times": {"this_property": ["Our DFT code, r²SCAN single point (8 atoms, 64 k-points): 6 s on 4 vCPUs (AMD EPYC).", "Our DFT code, HSE06 single point (8 atoms, 64 k-points): 15 s on 16 vCPUs (AMD EPYC).", "Our DFT code, r²SCAN single point with band energies (8 atoms, 128 k-points, bands at 4 k-points): 8 s on 4 vCPUs (AMD EPYC).", "Our DFT code, r²SCAN DFPT Γ-point phonons, permittivity and Born charges with their ground state (8 atoms, 100 k-points, further k-points of its own for the field's response): 36 s on 16 vCPUs (AMD EPYC).", "pydefect, finite-size charge corrections, 12 runs: 2 to 5 s each on 4 vCPUs (Intel Xeon), summing to 34 s.", "Its runs, timed or not, include those on the perfect crystal, and any on an element, but not those behind its hull of competing phases."]}}